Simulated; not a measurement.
{"formula": "Sr8RhZn2", "space_group": "C2/m", "property": "Bader charges", "method": {"name": "r²SCAN+rVV10, with Bader's analysis of the density", "program": "our DFT code", "known_error": "In our tests on over 100 crystals, our DFT code's and VASP's mean charges of an element differed by 0.01 e in the median, and by about 0.3 e at most, in perchlorates, where our DFT code's match a calculation with all the electrons."}, "notes": ["Sites are numbered by element in the order of the structure's list, and are given only where an element's atoms differ by 0.05 e or more.", "A Bader charge is not an oxidation state: in a salt it's usually smaller, and in an alloy it also counts how the atoms share the space.", "Our own script averages the atoms' charges, and gives any maximum of the density on a bond between two like atoms of a non-metal or metalloid to those atoms.", "Electrons between the atoms, as in an electride, count as an atom's unless the density has a maximum there."], "structure": {"cell": {"a": 14.791, "b": 8.101, "c": 7.944, "beta": 94.07}, "sites": [["Sr", "4i", 0.1935, 0, 0.1212], ["Sr", "4i", 0.2946, 0, 0.6192], ["Sr", "8j", 0.0446, 0.25, 0.7602], ["Rh", "2a", 0, 0, 0], ["Zn", "4i", 0.0852, 0, 0.4553]], "relaxed_in": "r²SCAN+rVV10", "starting_structure": "a calculated one from the Alexandria database"}, "values": {"mean_charges_e": {"Sr": 0.74, "Rh": -2.54, "Zn": -1.69}, "charges_of_unlike_sites_e": {"Sr1": 0.7, "Sr2": 0.71, "Sr3": 0.77}, "mean_basin_volumes_Å3": {"Sr": 40.1, "Rh": 53.2, "Zn": 50.5}}, "ground_state": {"method": "r²SCAN+rVV10", "program": "our DFT code", "energy_above_hull_meV_per_atom": 90, "magnetic_order": "none"}, "run_times": {"this_property": ["Our DFT code, r²SCAN+rVV10 single point with Bader charges (11 atoms, 200 k-points): 15 s on 16 vCPUs (AMD EPYC)."]}}